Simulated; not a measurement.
{"formula": "Na3Tl(TeO3)2", "space_group": "P-3", "property": "relaxed structure and formation energy", "method": {"name": "r²SCAN", "program": "our DFT code", "known_error": "On oxides and halides in our tests, it missed measured formation enthalpies by 0.07 eV per atom and volumes by 1% on average. Its competing phases and elements may have used any of our builds. Put on one zero, their energies agreed within 0.13 meV per atom in nine of ten, but about one magnetic run in fifty ended in another state."}, "notes": ["A learned potential took the relaxation's first steps, and DFT finished it. No distortion of lower symmetry was looked for, except any that an order of spins or orbitals brings, so the crystal may be unstable against one.", "The values with spin–orbit coupling rest on a further run, with no atom moved. All the others leave it out. In our tests on six compounds, our DFT code and VASP differed by 0.01 eV per atom on average in the coupling's effect on the formation energy.", "The hull is built from a list of measured and predicted phases of these elements, in the same method. Most of those were relaxed by a learned potential and then loosely by DFT, which in a few left the potential's cell as it was.", "Without spin–orbit coupling, which lowers free atoms of Tl, Pb, Bi and Po, the cohesive energy is too high.", "A label such as Na1 counts that element's sites, in the structure's order.", "The formation energy is relative to bcc Na, hcp Tl, trigonal Te and O₂ molecules.", "Our list of phases has no other structure of this formula, so none was compared.", "The gap in r²SCAN is typically 20 to 30% too narrow, by our tests."], "values": {"formation_energy_eV_per_atom": -1.414, "energy_above_hull_meV_per_atom": 54, "cohesive_energy_eV_per_atom": 3.66, "band_gap_eV": 2.99, "gap_is_direct": false, "least_direct_gap_eV": 3.11, "density_g_per_cm3": 4.99, "volume_Å3_per_atom": 17.31, "magnetic_order": "none", "formation_energy_with_spin_orbit_eV_per_atom": -1.391, "band_gap_with_spin_orbit_eV": 2.91, "least_direct_gap_with_spin_orbit_eV": 3.03, "dimensions_of_bonding": 3, "is_polar": false, "nearest_neighbours_Å": {"Te–O": 1.86, "Na–O": 2.33, "Tl–O": 2.9}, "neighbours": {"Na1": "6 O at 2.46 Å [NaO₆ octahedron]", "Na2": "6 O (3 at 2.33 and 3 at 2.73 Å) [NaO₆ octahedron, uneven bonds, angles 63 to 112°]", "Tl": "6 O at 2.90 Å, 2 Na at 3.52 Å and 6 Te at 3.59 Å", "Te": "3 O at 1.86 Å and 3 Tl at 3.59 Å", "O": "1 Te at 1.86 Å, 3 Na (1 at 2.33, 1 at 2.46 and 1 at 2.73 Å) and 1 Tl at 2.90 Å"}, "shortest_distances_of_other_pairs_Å": {"Na–Te": 3.05, "Na–Na": 3.46}, "lowest_mixture_of_other_formulas": [{"formula": "Na2TeO3", "space_group": "P2_1/c", "share_of_atoms": 0.75, "formation_energy_eV_per_atom": -1.626, "structure_is_from": "the Materials Project"}, {"formula": "Tl2TeO3", "space_group": "Pban", "share_of_atoms": 0.25, "formation_energy_eV_per_atom": -0.992, "structure_is_from": "the Materials Project"}], "energy_above_that_mixture_meV_per_atom": 54}, "structure": {"cell": {"a": 5.841, "c": 7.031}, "sites": [["Na", "1a", 0, 0, 0], ["Na", "2d", "1/3", "2/3", 0.1084], ["Tl", "1b", 0, 0, 0.5], ["Te", "2d", "1/3", "2/3", 0.674], ["O", "6g", 0.0674, 0.372, 0.798]], "relaxed_in": "r²SCAN", "before_relaxation": {"source": "a calculated one, made by putting other elements into a structure from the Materials Project or the Crystallography Open Database and relaxing it with the learned potential PET-OMat", "space_group": "P-3", "cell": {"a": 5.925, "c": 7.133}, "sites": [["Na", "1a", 0, 0, 0], ["Na", "2d", "1/3", "2/3", 0.1127], ["Tl", "1b", 0, 0, 0.5], ["Te", "2d", "1/3", "2/3", 0.6752], ["O", "6g", 0.0661, 0.3711, 0.797]]}}, "notes_on_the_results": {"notes": ["Through its 6 O, Na1 shares faces with 2 Tl, edges with 6 Na, and corners with 6 Te. Through its 6 O, Na2 shares a face with 1 Te, edges with 6 Na, and corners with 6 Tl and 3 Te. Through its 6 O, Tl shares faces with 2 Na, and corners with 12 Na and 6 Te. Through its 3 O, Te shares a face with 1 Na, and corners with 6 Na and 3 Tl.", "No moments survive from a start with parallel spins.", "The band gap is indirect, from a point near k = (0.32, 0.32, 0.22) to L. The least direct gap lies at L. Here k is in the reciprocal axes of the conventional cell."]}, "run_times": {"relaxation_and_ground_state": ["The learned potential PET-MAD, first guess at the structure, which DFT may not use (12 atoms): 11 s on 4 vCPUs (AMD EPYC).", "Our DFT code, r²SCAN single point, 3 runs (12 atoms): from 7 s (36 k-points) to 19 s (192 k-points) on 4 vCPUs (Intel Xeon), summing to 43 s.", "Our DFT code, r²SCAN relaxation (12 atoms, 4×4×4 k-mesh, 6 steps): 18 s on 4 vCPUs (Intel Xeon).", "Our DFT code, r²SCAN single point with band energies, 3 runs (12 atoms, 4×4×4 k-mesh): from 8 s (bands at 53 k-points) to 20 s (bands at 63 k-points) on 4 vCPUs, summing to 37 s.", "Our DFT code, r²SCAN+SOC single point with band energies (12 atoms, 36 k-points, bands at 11 k-points): 5 s on 16 vCPUs (Intel Xeon).", "Together these used 8.6 vCPU-minutes."]}}